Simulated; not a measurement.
{"formula": "V2MnRu", "space_group": "Fm-3m", "property": "Bader charges", "method": {"name": "r²SCAN, with Bader's analysis of the density", "program": "our DFT code", "known_error": "In our tests on over 100 crystals, our DFT code's and VASP's mean charges of an element differed by 0.01 e in the median, and by about 0.3 e at most, in perchlorates, where our DFT code's match a calculation with all the electrons."}, "notes": ["A Bader charge is not an oxidation state: in a salt it's usually smaller, and in an alloy it also counts how the atoms share the space.", "Our own script averages the atoms' charges, and gives any maximum of the density on a bond between two like atoms of a non-metal or metalloid to those atoms.", "Electrons between the atoms, as in an electride, count as an atom's unless the density has a maximum there.", "The remaining notes are on the crystal's structure and ground state.", "r²SCAN can give a metal moments that are too large, or that the real one lacks, and can choose the wrong order."], "structure": {"cell": {"a": 5.989}, "sites": [["V", "8c", 0.25, 0.25, 0.25], ["Mn", "4a", 0, 0, 0], ["Ru", "4b", 0.5, 0.5, 0.5]], "relaxed_in": "r²SCAN", "starting_structure": "a calculated one from the Alexandria database"}, "values": {"mean_charges_e": {"V": 0.88, "Mn": -0.21, "Ru": -1.56}, "mean_basin_volumes_Å3": {"V": 10.3, "Mn": 13.3, "Ru": 19.7}}, "ground_state": {"method": "r²SCAN", "program": "our DFT code", "energy_above_hull_meV_per_atom": 48, "magnetic_order": "ferrimagnetic"}, "notes_on_the_results": {"notes": ["The remaining notes are on the crystal's structure and ground state.", "Another structure of this formula, one from OQMD in space group P4/mmm, lies 14 meV per atom below the crystal."]}, "run_times": {"this_property": ["Our DFT code, r²SCAN single point with Bader charges (4 atoms, 16×16×16 k-mesh, spin-polarised): 27 s on 4 vCPUs (AMD EPYC)."]}}